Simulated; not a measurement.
{"formula": "Li2MgSi", "space_group": "P-43m", "property": "Pockels effect", "method": {"name": "r²SCAN perturbation theory for χ⁽²⁾, the Raman tensors, the Born charges and the vibrations at Γ, in a clamped cell at 0 K and at low optical frequency", "program": "The DFT code, with our own scripts for combining those by Veithen, Gonze and Ghosez's formula", "known_error": "The error of these figures isn't known, since our tests against measurement counted no such run."}, "notes": ["A direction in square brackets is a lattice vector's.", "The remaining notes are on the crystal's structure and ground state.", "A real form can lie above another if it is made at high pressure or temperature. DFT can also misrank two forms, as r²SCAN puts rutile above anatase, and hcp Co above bcc."], "caution": "Some of these results are doubtful; see the notes after them.", "structure": {"cell": {"a": 6.348}, "sites": [["Li", "1a", 0, 0, 0], ["Li", "3d", 0.5, 0, 0], ["Li", "4e", 0.227, 0.227, 0.227], ["Mg", "1b", 0.5, 0.5, 0.5], ["Mg", "3c", 0, 0.5, 0.5], ["Si", "4e", 0.7526, 0.7526, 0.7526]], "relaxed_in": "r²SCAN", "starting_structure": "a calculated one from the Materials Project"}, "values": {"largest_r_pm_per_V": null, "largest_n3r_pm_per_V": null, "largest_n3r_over_the_permittivity_along_the_field_pm_per_V": null}, "ground_state": {"method": "r²SCAN", "program": "dft", "energy_above_hull_meV_per_atom": 7, "magnetic_order": "none"}, "notes_on_the_results": {"notes": ["This run failed a check, so its figures are only in these notes, as calculated, and aren't given as values. In r²SCAN the least direct gap is only 0.46 eV, under our limit of 0.7 eV, below which a response of third order depends strongly on the gap, and may not be converged.", "The electrons' response keeps r²SCAN's own gap, which is about 0.4 eV on its k-mesh, though a mesh can miss the band edges. The cell is clamped, as above its acoustic resonances, so the part that a piezoelectric strain adds is left out.", "r in pm/V, with its electrons' and its ions' parts in brackets, and x, y and z along a, b and c: r₄₁ = +0.01 (−0.09, +0.10), and symmetry gives the rest.", "The largest coefficient for any polarisation of the light and direction of the field is 0.02 pm/V, for light polarised along [111] and a field along [111]. The clamped permittivity along that field is 26.8.", "Of that coefficient, taken as positive, the electrons give −0.10 pm/V and the ions +0.12. The ions' largest parts come from the vibrations at 201 cm⁻¹ (+0.11 pm/V, with its kinetic energy 84% on Mg and 13% on Li), 225 cm⁻¹ (−0.06 pm/V, with 49% on Li and 42% on Si) and 241 cm⁻¹ (+0.04 pm/V, with 66% on Si and 31% on Li).", "The electrons' refractive index n at low frequency is 3.820. A field E changes the refractive index n by −n³rE/2.", "The product n³r reaches 0.92 pm/V, for about the same light and field as r.", "The ratio of n³r to the clamped permittivity along the field reaches 0.03 pm/V, for about the same light and field as r.", "The remaining notes are on the crystal's structure and ground state.", "The crystal lies 7 meV per atom above another structure of this formula, one from our own calculations in space group P6_3mc.", "In r²SCAN, a gap as narrow as this crystal's is often half the real one, or less."]}, "run_times": {"this_property": ["r²SCAN DFPT Raman tensors and χ⁽²⁾ with their ground state (16 atoms, 4×4×4 k-mesh, 14×14×14 k-mesh for the density and further k-points of its own for the field's response): 7.6 min on 16 vCPUs (AMD EPYC).", "r²SCAN DFPT Γ-point phonons, permittivity and Born charges with their ground state (16 atoms, 256 k-points, 18×18×18 k-mesh for the density and further k-points of its own for the field's response): 80 s on 16 vCPUs (AMD EPYC).", "Together these used 2.4 vCPU-hours."]}}